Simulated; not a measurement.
{"material": "Hf0.5Zr0.5O2 with Si on 3.12% of the cation sites, stress-free", "series": ["Fluorite oxides with 1 Si on cation sites, in a cell of 32 formula units, stress-free: the host changes", "Hf0.5Zr0.5O2 with 1 X on cation sites, in a cell of 32 formula units, stress-free: the element X changes", "Hf0.5Zr0.5O2 with n Si on cation sites, in a cell of 32 formula units, stress-free: the number n changes"], "method": "Plane-wave PAW DFT in our DFT code, with static nuclei, in a neutral periodic cell of 32 formula units, Zr16Hf15SiO64. Structures were searched with the learned potential PET-MAD, which also proposed the steps, and relaxed on r²SCAN+rVV10's forces at the k-point (¼, ¼, ¼). Values in r²SCAN, PBEsol and LDA are each relaxed again in that functional, on its own lattice, and HSE06's are single points on the r²SCAN+rVV10 structures. Energies, gaps and charges are taken on four k-points that include Γ, after a search for lower electronic states, which also tries spin in the main method, and in the others if the gap is narrow. A gap is between the last filled and the first empty level there, a defect's included. The smooth cutoff is centred at 570 eV, or 510 eV in HSE06. The cell's edges are free and its angles held, but for the monoclinic phase's own. The polar phase's long axis is a, its polar and spacer layers alternate along b, and its polar axis is c. Space groups are those of the pure oxides. Each phase was tested for a plateau by relaxing its atoms further, towards 0.001 eV/Å, and then its cell if they moved, and any fall of over 0.5 meV per formula unit was kept. The cations are in one fixed quasi-random arrangement. Coordinations are Hoppe's effective ones, with their weighted bond lengths. The search for the tetragonal phase leans against forms in which Hf and Zr lose their eighth bond, and of two searches for a sevenfold phase, one that keeps it whole is preferred to one that half collapses. Two cells' levels are lined up by the mean electrostatic potential at their O atoms. There is no vibrational, surface or interface energy.", "known_errors": ["The checks against measurements give mean differences, for r²SCAN+rVV10 unless another method is named. Our marks were set beforehand. A value's is in brackets, and changes between compositions or stresses have to be within 50% of their size, with 80% going the right way.", "The polar phase's lattice constants, against measured ones of HfO2 with Ce, Y or Zr and of ZrO2: 0.6% off on 16 values (mark 1%). This met our marks.", "The HSE06 gap, against a film of Hf0.5Zr0.5O2: 6% too high on 1 value (mark 10%). This met our marks.", "The tetragonal phase's energy over the monoclinic's at 0 K, against the heats of that change in hot HfO2 and ZrO2: 28% too high on 2 values (mark 30%); the change is 98% off. This missed our marks.", "Whether the dopants with which one lab found a high remanent polarisation (Y, La, Sr, Ba, Nd, Sm and Er) favour polar over monoclinic HfO2, at 6.25%, more than those with a low one (Al, Ga, In, Mg, Co and Ni): 42 of 42 pairs go the right way. This met our marks. The order within either group wasn't tested.", "Which way HfO2's phases move with more Y, Sr, Ba, Mg or Ce, against experiment: 5 of 6 go the right way. This met our marks. The wrong one is Mg's.", "Other dopants weren't checked, nor the effects of vacancies or strain.", "VASP's r²SCAN+rVV10 differs by 6% on 23 energies (of 36 meV per formula unit on average).", "In undoped crystals, on 33 energies (of 47 meV per formula unit on average), the differences from the RPA are 6% for r²SCAN+rVV10, 33% for r²SCAN, 13% for PBEsol, 35% for LDA and 50% for HSE06.", "A doped cell's stress-free phases are searched twice, the second time harder. So a lower form may remain.", "Another quasi-random arrangement of the dopants changed 84 energies between phases by 24% on average, and 28 meV per formula unit at most."], "doubts": ["Some of these results are doubtful; see the notes after them."], "energy_over_the_polar_phase_meV_per_formula_unit": {"monoclinic (P2₁/c)": {"r²SCAN+rVV10": -33.7, "r²SCAN": -52.2, "PBEsol": -53.5, "LDA": -40.8, "HSE06": -66.0, "methods_agree_on_the_sign": "yes"}, "antipolar orthorhombic (Pbca)": {"r²SCAN+rVV10": -0.6, "r²SCAN": 3.1, "PBEsol": -0.2, "LDA": -2.0, "HSE06": 4.4, "methods_agree_on_the_sign": "too close to tell"}, "tetragonal (P4₂/nmc)": {"r²SCAN+rVV10": 5.5, "r²SCAN": 2.2, "PBEsol": 7.7, "LDA": -4.3, "HSE06": 4.8, "methods_agree_on_the_sign": "no"}, "non-polar orthorhombic (Pbcn)": {"r²SCAN+rVV10": 69.4, "r²SCAN": 32.9, "PBEsol": 66.1, "HSE06": 9.6, "methods_agree_on_the_sign": "yes among these, but there is no value in LDA"}}, "lowest_of_these": {"r²SCAN+rVV10": "monoclinic", "r²SCAN": "monoclinic", "PBEsol": "monoclinic", "LDA": "monoclinic", "HSE06": "monoclinic"}, "changes": {"from": "Hf0.5Zr0.5O2, stress-free", "the monoclinic (P2₁/c) phase's energy over the polar phase's, in meV per formula unit": {"r²SCAN+rVV10": 5.2, "r²SCAN": 3.5, "PBEsol": 2.9, "LDA": 3.4, "HSE06": -0.4, "methods_agree_on_the_sign": "too close to tell"}, "the antipolar orthorhombic (Pbca) phase's energy over the polar phase's, in meV per formula unit": {"r²SCAN+rVV10": 16.2, "r²SCAN": 16.1, "PBEsol": 13.8, "LDA": 13.9, "HSE06": 14.9, "methods_agree_on_the_sign": "yes"}, "the tetragonal (P4₂/nmc) phase's energy over the polar phase's, in meV per formula unit": {"r²SCAN+rVV10": -48.4, "r²SCAN": -54.2, "PBEsol": -42.8, "LDA": -43.5, "HSE06": -49.4, "methods_agree_on_the_sign": "yes"}, "the non-polar orthorhombic (Pbcn) phase's energy over the polar phase's, in meV per formula unit": {"r²SCAN+rVV10": -18.9, "r²SCAN": -13.6, "PBEsol": -19.4, "HSE06": -9.9, "methods_agree_on_the_sign": "yes among these, but there is no value in LDA"}, "the polar phase's gap, in eV": {"r²SCAN+rVV10": -0.13, "r²SCAN": -0.14, "PBEsol": -0.14, "LDA": -0.14, "HSE06": -0.13, "methods_agree_on_the_sign": "yes"}, "the polar phase's last filled and first empty levels, in eV": {"HSE06": [0.04, -0.09]}}, "phases": {"polar orthorhombic (Pca2₁)": {"search": "PET-MAD relaxed 83 starts, of which 83 kept this phase, and r²SCAN+rVV10 refined 8.", "r²SCAN+rVV10": {"a_b_c_A": [5.244, 5.022, 5.061], "volume_per_cation_site_A3": 33.31, "by_element": {"Si": {"coordination": 4.6, "bond_A": 1.757, "bader_charge_e": 3.27}, "Hf": {"coordination": 6.7, "bond_A": 2.129, "bader_charge_e": 2.73}, "Zr": {"coordination": 6.7, "bond_A": 2.144, "bader_charge_e": 2.69}, "O": {"coordination": 3.3, "bond_A": 2.111, "bader_charge_e": -1.36}}, "mean_anion_shifts_from_fluorite_A": {"tetragonal_along_a": 0.353, "polar_along_c": 0.275, "antipolar_along_c": 0.307}, "rms_shift_from_the_pure_phase_A": 0.12}, "r²SCAN": {"a_b_c_A": [5.259, 5.034, 5.077]}, "PBEsol": {"a_b_c_A": [5.236, 5.017, 5.054]}, "LDA": {"a_b_c_A": [5.191, 4.98, 5.011]}, "gap_eV": {"r²SCAN+rVV10": 4.45, "r²SCAN": 4.44, "PBEsol": 3.89, "LDA": 3.91, "HSE06": 5.59}}, "monoclinic (P2₁/c)": {"search": "PET-MAD relaxed 59 starts, of which 59 kept this phase, and r²SCAN+rVV10 refined 4.", "r²SCAN+rVV10": {"a_b_c_A": [5.313, 5.105, 5.169], "angles_deg": [90.0, 90.0, 99.2], "volume_per_cation_site_A3": 34.6, "by_element": {"Si": {"coordination": 4.9, "bond_A": 1.786, "bader_charge_e": 3.28}, "Hf": {"coordination": 6.7, "bond_A": 2.124, "bader_charge_e": 2.72}, "Zr": {"coordination": 6.6, "bond_A": 2.131, "bader_charge_e": 2.68}, "O": {"coordination": 3.3, "bond_A": 2.11, "bader_charge_e": -1.36}}}, "r²SCAN": {"a_b_c_A": [5.339, 5.125, 5.17], "angles_deg": [90.0, 90.0, 99.4]}, "PBEsol": {"a_b_c_A": [5.303, 5.101, 5.165], "angles_deg": [90.0, 90.0, 99.5]}, "LDA": {"a_b_c_A": [5.242, 5.055, 5.132], "angles_deg": [90.0, 90.0, 99.4]}, "gap_eV": {"r²SCAN+rVV10": 4.25, "r²SCAN": 4.31, "PBEsol": 3.69, "LDA": 3.64, "HSE06": 5.35}, "last_filled_and_first_empty_levels'_shifts_from_the_polar_phase_eV": {"HSE06": [0.05, -0.19]}}, "antipolar orthorhombic (Pbca)": {"search": "PET-MAD relaxed 51 starts, of which 51 kept this phase, and r²SCAN+rVV10 refined 3.", "r²SCAN+rVV10": {"a_b_c_A": [5.223, 5.002, 5.065], "volume_per_cation_site_A3": 33.08, "by_element": {"Si": {"coordination": 4.7, "bond_A": 1.768, "bader_charge_e": 3.27}, "Hf": {"coordination": 6.8, "bond_A": 2.133, "bader_charge_e": 2.73}, "Zr": {"coordination": 6.8, "bond_A": 2.145, "bader_charge_e": 2.69}, "O": {"coordination": 3.3, "bond_A": 2.116, "bader_charge_e": -1.36}}}, "r²SCAN": {"a_b_c_A": [5.232, 5.015, 5.08]}, "PBEsol": {"a_b_c_A": [5.217, 4.996, 5.058]}, "LDA": {"a_b_c_A": [5.178, 4.958, 5.013]}, "gap_eV": {"r²SCAN+rVV10": 4.24, "r²SCAN": 4.24, "PBEsol": 3.69, "LDA": 3.69, "HSE06": 5.37}, "last_filled_and_first_empty_levels'_shifts_from_the_polar_phase_eV": {"HSE06": [0.03, -0.19]}}, "tetragonal (P4₂/nmc)": {"search": "PET-MAD relaxed 51 starts, of which 51 kept this phase, and r²SCAN+rVV10 refined 4.", "r²SCAN+rVV10": {"a_b_c_A": [5.185, 5.058, 5.056], "volume_per_cation_site_A3": 33.15, "by_element": {"Si": {"coordination": 4.0, "bond_A": 1.676, "bader_charge_e": 3.3}, "Hf": {"coordination": 6.5, "bond_A": 2.131, "bader_charge_e": 2.74}, "Zr": {"coordination": 6.6, "bond_A": 2.149, "bader_charge_e": 2.7}, "O": {"coordination": 3.2, "bond_A": 2.11, "bader_charge_e": -1.37}}, "rms_shift_from_the_pure_phase_A": 0.14, "share_of_Hf_and_Zr_with_eight_bonds_of_those_that_vacancies_allow": 1}, "r²SCAN": {"a_b_c_A": [5.232, 5.085, 5.071]}, "PBEsol": {"a_b_c_A": [5.165, 5.052, 5.05]}, "LDA": {"a_b_c_A": [5.084, 5.017, 5.013]}, "gap_eV": {"r²SCAN+rVV10": 4.75, "r²SCAN": 4.63, "PBEsol": 4.16, "LDA": 4.08, "HSE06": 5.91}, "last_filled_and_first_empty_levels'_shifts_from_the_polar_phase_eV": {"HSE06": [-0.14, 0.18]}}, "non-polar orthorhombic (Pbcn)": {"search": "PET-MAD relaxed 51 starts, of which 51 kept this phase, and r²SCAN+rVV10 refined 2.", "r²SCAN+rVV10": {"a_b_c_A": [5.636, 4.942, 5.169], "volume_per_cation_site_A3": 35.99, "by_element": {"Si": {"coordination": 5.8, "bond_A": 1.834, "bader_charge_e": 3.31}, "Hf": {"coordination": 5.8, "bond_A": 2.079, "bader_charge_e": 2.74}, "Zr": {"coordination": 5.8, "bond_A": 2.095, "bader_charge_e": 2.7}, "O": {"coordination": 2.8, "bond_A": 2.072, "bader_charge_e": -1.37}}}, "r²SCAN": {"a_b_c_A": [5.695, 4.929, 5.198]}, "PBEsol": {"a_b_c_A": [5.652, 4.93, 5.169]}, "gap_eV": {"r²SCAN+rVV10": 4.81, "r²SCAN": 4.69, "PBEsol": 4.21, "HSE06": 5.96}, "last_filled_and_first_empty_levels'_shifts_from_the_polar_phase_eV": {"HSE06": [-0.28, 0.08]}}}, "r²SCAN+rVV10_structure_of_the_polar_phase": {"cell_A": [[10.487, 0.0, 0.0], [0.0, 10.044, 0.0], [0.0, 0.0, 10.121]], "fractional_positions": {"Si": "0.0262 0.9771 0.0437", "Hf": "0.0169 0.0113 0.4936; 0.9819 0.2394 0.7474; 0.0140 0.5049 0.5039; 0.9809 0.7312 0.2562; 0.2668 0.2431 0.4971; 0.2652 0.7428 0.5020; 0.4851 0.2422 0.2486; 0.4828 0.2441 0.7477; 0.5155 0.5113 0.9965; 0.5164 0.5095 0.5004; 0.4840 0.7388 0.2506; 0.7329 0.0146 0.7462; 0.7666 0.2399 0.9922; 0.7686 0.2414 0.4935; 0.7658 0.7491 0.0049", "Zr": "0.9861 0.2349 0.2379; 0.0157 0.5117 0.9975; 0.9854 0.7494 0.7504; 0.2397 0.0088 0.2497; 0.2268 0.0184 0.7518; 0.2624 0.2421 0.9952; 0.2340 0.5074 0.2506; 0.2344 0.5105 0.7496; 0.2630 0.7447 0.0013; 0.5154 0.0117 0.9973; 0.5153 0.0109 0.4992; 0.4825 0.7449 0.7498; 0.7339 0.0056 0.2464; 0.7334 0.5039 0.2476; 0.7364 0.5112 0.7505; 0.7660 0.7432 0.5010", "O": "0.1268 0.1227 0.1105; 0.1201 0.1463 0.3665; 0.1299 0.1472 0.6154; 0.1273 0.1680 0.8612; 0.0675 0.4055 0.1755; 0.1827 0.4118 0.4337; 0.0649 0.4137 0.6834; 0.1869 0.4209 0.9352; 0.1305 0.6462 0.1292; 0.1150 0.6428 0.3791; 0.1324 0.6488 0.6268; 0.1163 0.6543 0.8772; 0.0614 0.9055 0.1895; 0.1849 0.9119 0.4318; 0.0628 0.9181 0.6805; 0.1641 0.9265 0.9534; 0.3846 0.1072 0.1248; 0.3686 0.1068 0.3740; 0.3803 0.1088 0.6243; 0.3675 0.1059 0.8744; 0.3121 0.3346 0.1848; 0.4341 0.3413 0.4284; 0.3158 0.3427 0.6766; 0.4316 0.3428 0.9270; 0.3822 0.6053 0.1236; 0.3662 0.6064 0.3755; 0.3835 0.6087 0.6238; 0.3665 0.6088 0.8753; 0.3146 0.8367 0.1850; 0.4341 0.8395 0.4320; 0.3103 0.8422 0.6854; 0.4254 0.8445 0.9316; 0.6373 0.1437 0.1216; 0.6182 0.1459 0.3714; 0.6324 0.1507 0.6221; 0.6126 0.1479 0.8726; 0.5644 0.4101 0.1765; 0.6812 0.4093 0.4276; 0.5654 0.4139 0.6810; 0.6835 0.4114 0.9295; 0.6325 0.6451 0.1243; 0.6161 0.6440 0.3743; 0.6338 0.6457 0.6250; 0.6151 0.6487 0.8765; 0.5642 0.9089 0.1809; 0.6848 0.9136 0.4328; 0.5630 0.9152 0.6816; 0.6830 0.9130 0.9295; 0.8991 0.0839 0.1028; 0.8699 0.1034 0.3642; 0.8813 0.1052 0.6143; 0.8548 0.1229 0.8571; 0.8160 0.3285 0.1770; 0.9345 0.3386 0.4240; 0.8175 0.3466 0.6688; 0.9309 0.3477 0.9244; 0.8818 0.6005 0.1276; 0.8656 0.6019 0.3781; 0.8857 0.6103 0.6277; 0.8661 0.6219 0.8784; 0.8119 0.8304 0.1921; 0.9356 0.8380 0.4344; 0.8149 0.8426 0.6864; 0.9378 0.8625 0.9587"}}, "notes_on_the_results": {"doubts": ["Of the Hf and Zr that could have eight bonds in the tetragonal cell, fewer keep them in r²SCAN (52%) than in r²SCAN+rVV10 (100%). So that cell has distorted there, and part of the difference between the functionals is one of structure.", "In LDA, the Pbcn phase relaxed to a structure nearer to the tetragonal phase. It ended 0.15 Å rms from the pure tetragonal phase, with 0 atoms over 0.7 Å from its sites, and 8% of the way to the polar phase."]}, "run_times": ["one phase's search with PET-MAD, and its r²SCAN+rVV10 relaxations in our DFT code, 5 runs (96 atoms): 206 to 605 s each on 4 vCPUs (AMD EPYC).", "one phase's search with PET-MAD, and its r²SCAN+rVV10 relaxations in our DFT code, 5 runs (96 atoms): 217 to 406 s each on 8 vCPUs (AMD EPYC).", "tighter r²SCAN+rVV10 relaxations of the phases in our DFT code, 5 runs (96 atoms): 79 to 93 s each on 8 vCPUs (Intel Xeon).", "r²SCAN+rVV10 single points in our DFT code, with a search for lower electronic states and Bader charges (96 atoms): 1,172 s on 8 vCPUs (AMD EPYC).", "the phases, bands and saddle relaxed again in r²SCAN, in our DFT code, with steps from PET-MAD (96 atoms): 2,558 s on 4 vCPUs (AMD EPYC).", "tighter r²SCAN relaxations of the phases in our DFT code (96 atoms): 602 s on 8 vCPUs (Intel Xeon).", "r²SCAN single points in our DFT code, with a search for lower electronic states (96 atoms): 534 s on 8 vCPUs (AMD EPYC).", "the phases, bands and saddle relaxed again in PBEsol, in our DFT code, with steps from PET-MAD (96 atoms): 1,714 s on 4 vCPUs (AMD EPYC).", "tighter PBEsol relaxations of the phases in our DFT code (96 atoms): 457 s on 8 vCPUs (Intel Xeon).", "PBEsol single points in our DFT code, with a search for lower electronic states (96 atoms): 128 s on 8 vCPUs (AMD EPYC).", "the phases, bands and saddle relaxed again in LDA, in our DFT code, with steps from PET-MAD (96 atoms): 2,711 s on 4 vCPUs (AMD EPYC).", "tighter LDA relaxations of the phases in our DFT code (96 atoms): 319 s on 8 vCPUs (Intel Xeon).", "LDA single points in our DFT code, with a search for lower electronic states (96 atoms): 67 s on 16 vCPUs (AMD EPYC).", "HSE06 single points in our DFT code, with a search for lower electronic states (96 atoms): 73 s on one H200.", "r²SCAN+rVV10 single points in our DFT code, with a search for lower electronic states (96 atoms): 85 s on 16 vCPUs (AMD EPYC).", "HSE06 single points in our DFT code, with a search for lower electronic states (96 atoms): 67 s on one H100."]}